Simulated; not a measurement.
{"formula": "Ba2YInSe5", "space_group": "Cmc2_1", "property": "an insulator's quasiparticle gap, with spin–orbit coupling", "method": {"name": "G₀W₀ with spin–orbit coupling, starting from the crystal as relaxed in r²SCAN+rVV10", "program": "dft", "run_in": "G₀W₀ with spin–orbit coupling", "as_run": ["G₀W₀ from r²SCAN, by the DFT code, on the structure that r²SCAN+rVV10 relaxed in the DFT code, with the screening's full dependence on frequency and without phonons. Each band edge is then moved as spin–orbit coupling moves it in r²SCAN."], "by_quantity": ["band gap, least direct gap: G₀W₀ from r²SCAN, plus r²SCAN's shift by spin–orbit coupling"], "in_general": "One step of many-body perturbation theory corrects the band edges, usually r²SCAN's. With elements beyond Ni, each then moves as spin–orbit coupling moves it in r²SCAN. Excitons and phonons are left out. On 23 heavy-atom crystals it missed measured gaps by 0.2 eV on average and 0.9 at worst, mostly too wide. Beyond those, CsF's was 0.8 too narrow. Copper's filled d levels make gaps about 1 eV too narrow, probably partly because our basis is incomplete. The DFT code calculates the quasiparticle levels, and r²SCAN's with and without the coupling. Our own scripts extrapolate the first in plane waves and k-points, interpolate them onto the crystal's denser bands, and add the coupling's effect.", "caveats": ["No parameter was fitted to measurement, but r²SCAN is G₀W₀'s usual start here because it came nearest to measured gaps in tests, which may have included this crystal."]}, "notes": ["G₀W₀ from r²SCAN, by the DFT code, on the structure that r²SCAN+rVV10 relaxed in the DFT code, with the screening's full dependence on frequency and without phonons. Each band edge is then moved as spin–orbit coupling moves it in r²SCAN."], "values": {"band_gap_by_G₀W₀_plus_r²SCAN's_shift_by_spin–orbit_coupling_in_eV": 2.42, "least_direct_gap_by_G₀W₀_plus_r²SCAN's_shift_by_spin–orbit_coupling_in_eV": 2.42, "excess_of_the_least_direct_gap_over_the_band_gap_by_G₀W₀_plus_r²SCAN's_shift_by_spin–orbit_coupling_in_eV": 0}, "structure": {"cell": {"a": 4.27, "b": 18.811, "c": 13.322}, "sites": [["Ba", "4a", 0, 0.1172, 0], ["Ba", "4a", 0, 0.1325, 0.3679], ["Y", "4a", 0, 0.2107, 0.6639], ["In", "4a", 0, 0.4482, 0.2449], ["Se", "4a", 0, 0.05, 0.6314], ["Se", "4a", 0, 0.291, 0.0238], ["Se", "4a", 0, 0.3129, 0.3127], ["Se", "4a", 0, 0.3568, 0.6813], ["Se", "4a", 0, 0.4948, 0.9163]], "relaxed_in": "r²SCAN+rVV10", "starting_structure": "a measured one from the Crystallography Open Database"}, "notes_on_the_results": {"notes": ["Band gap in G₀W₀, with spin–orbit coupling: 2.42 eV, direct, at Γ. Without the coupling the band gap is 2.52 eV. The steps and the error that follow are of that gap.", "In r²SCAN without rVV10, G₀W₀'s two edge states lie 1.60 eV apart. With bare exact exchange in place of r²SCAN's exchange and correlation they would lie 7.6 eV apart, so screening takes back 5.1 eV. The quasiparticles' weights Z are 0.77 at the top and 0.80 at the bottom.", "Convergence: 10 k-points, with the screening and the empty bands cut off at 100 eV, give an unconverged 2.39 eV. Extrapolating the mesh, from 5 and 10 points, changes that by +0.05 eV. Extrapolating the basis, by runs with harder PAW files and cutoffs of up to 260 eV on a coarser mesh, and by a remainder that is fitted to higher cutoffs in small cells, changes it by +0.09 eV. The numerical error is about ±0.07 eV, mostly from the basis."], "on_the_method": {"caveats": ["The numerical error is about ±0.07 eV, mostly from the basis."], "uncertainty_of_the_calculation": {"band gap": "0.07 eV"}}}, "run_times": {"this_calculation": ["G₀W₀@r²SCAN quasiparticle energies with their ground state, 3 runs (18 atoms): from 87 s (3 k-points, 1,339 bands, 100 eV screening cutoff) to 2.6 min (5 k-points, 1,339 bands, 100 eV screening cutoff) on 4 vCPUs (AMD EPYC), summing to 6.5 min.", "G₀W₀@r²SCAN quasiparticle energies with their ground state, 2 runs (18 atoms): 2.5 min (3 k-points, 2,707 bands, 165 eV screening cutoff) and 2.5 min (10 k-points, 1,339 bands, 100 eV screening cutoff) on 16 vCPUs.", "G₀W₀@r²SCAN quasiparticle energies with their ground state (18 atoms, 3 k-points, 5,225 bands, 260 eV screening cutoff): 4.3 min on 60 vCPUs (AMD EPYC).", "r²SCAN+rVV10 single point with band energies (18 atoms, 20 k-points, bands at 3 k-points): 22 s on 4 vCPUs (AMD EPYC).", "r²SCAN single point, 2 runs (18 atoms): 20 s (20 k-points) and 53 s (80 k-points) on 4 vCPUs (AMD EPYC).", "r²SCAN single point with band energies (18 atoms, 20 k-points, bands at 48 k-points): 21 s on 16 vCPUs (AMD EPYC).", "r²SCAN single point with band energies (18 atoms, 20 k-points, bands at 4 k-points): 43 s on 4 vCPUs (AMD EPYC).", "r²SCAN+SOC single point with band energies (18 atoms, 20 k-points, with a search for the band edges over many further k-points): 62 s on 16 vCPUs (AMD EPYC).", "Together these used 6.6 vCPU-hours."]}}